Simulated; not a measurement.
{"molecule": "SF4", "what": "The cross section and rate for the ionisation of sulfur tetrafluoride by electrons, with its polarisability, in the gas", "formula": "F4S", "about": "Each species is calculated as one molecule in vacuum, in its lowest form found. Molecules are chosen to fill series, and some have never been made.", "series": ["The ions of MF4, in the gas", "The ions of SF3X, in the gas", "The ions of SFₙ, in the gas", "The ions of SF₄₋ₙClₙ, in the gas"], "method": {"structure": "The lowest form found of the neutral, a singlet, from starts that the learned potential OrbMol-v2 proposed. It was relaxed in ωB97X-D3(BJ), in PySCF.", "cross_section": "The binary-encounter-Bethe (BEB) model of Kim and Rudd (Phys. Rev. A 50, 3954), a formula with no fitted constant, on the binding and kinetic energies of Hartree–Fock orbitals from PySCF 2.15.1. Those are in def2-TZVP. The level with the largest share (95%) of the orbital that ωB97X-D3(BJ)'s ion lacks is moved to ωB97M-V's vertical ionisation energy, as is any that lies above that, and the others keep Hartree–Fock's energies, which are often too deep. The rates depend strongly on those levels, so they're rougher than the peak. It's the total over all the ions that a collision gives, but leaves out excitation followed by autoionisation. Orbitals of like energies are listed together. Atoms beyond Ne have that basis uncontracted, and SBKJC core potentials, after Huo and Kim (Chem. Phys. Lett. 319, 576). Ionisation from those cores is left out.", "on_G₀W₀'s_levels": "The same sum, on ωB97X-D3(BJ)'s orbitals in that basis, with their binding energies from PySCF's G₀W₀ (density-fitted, by analytic continuation), and with no level moved. Each estimates a band of the photoelectron spectrum, without spin–orbit coupling, though beyond about 20 eV a real band often breaks up into satellites. Levels that DFT puts deeper than 40 eV only keep DFT's energies, and are marked so. A level's make-up is Löwdin's, in the free atoms' orbitals.", "dipole_and_polarisability": "ωB97M-V without its VV10 term, in PySCF, with all electrons in x2c-TZVPPall and diffuse functions. The polarisability is the electronic part alone, from the dipole in small static fields."}, "checks_against_measurements": ["On 13 measured peak cross sections of main-group molecules (etchants, CO2 and halides of Si, Ga, Ge and Sn), BEB on Hartree–Fock's levels is off by a mean of 1.54 Å² (20.6%), and it misses the limits that were set beforehand (20% in values, 50% in their differences, and 85% of those with the right sign). Its mean signed error is -9.8%, and its largest is 3.71 Å². Its differences between related molecules are 38% off, and 10 of the 11 that are clearly not zero have the right sign. On those 13, BEB on G₀W₀'s levels is off by 22.7%, and misses the limits too. On 7 more (alcohols, oxides of nitrogen and C2H2), which are too few to judge, the two are off by 12.5% and 20.6%, or 16.1% and 19.5% with a rough value for SiMe4.", "The rates, and the cross sections away from the peak, aren't checked.", "On 240 measured photoelectron bands up to 20 eV, of 50 small closed-shell molecules with no metal (matched in order), G₀W₀ is off by a mean of 0.24 eV (1.6%) and at most 1.0 eV, which passes the limit of 3% that was set beforehand. On 58 measured first bands of closed shells, many with heavy atoms, G₀W₀ is off by a mean of 0.15 eV (1.3%) and at most 0.5 eV, which passes the limit of 3% that was set beforehand. Radicals' aren't checked.", "On 16 measured polarisabilities (of hydrides, halides, three metallocenes and OsO4), ωB97M-V is off by a mean of 0.31 Å³ (3.6%), which passes the limit of 6% that was set beforehand, as do its trends. It had no case like this one, so this counts as unchecked."], "vertical_ionisation_energy_eV": {"ωB97M-V": 12.74, "PBE0-D3(BJ)": 12.59, "r²SCAN-D4": 12.35, "B2GP-PLYP-D3(BJ)": 12.84, "CCSD(T)": 12.87}, "Hartree–Fock_orbitals_[binding_eV,kinetic_eV,electrons]": [[13.8, 62.0, 2, "moved to the ionisation energy"], [17.7, 92.2, 4], [18.1, 86.8, 4], [19.9, 80.4, 2], [19.9, 85.2, 4], [21.4, 80.2, 2], [22.8, 64.9, 2], [23.4, 72.3, 4], [28.8, 60.6, 2], [43.8, 103.4, 4], [46.2, 103.4, 2], [48.1, 85.7, 2], [717.2, 1013.4, 8]], "BEB_cross_section_Å²": {"15 eV": 0.112, "20 eV": 0.494, "30 eV": 2.22, "50 eV": 4.48, "70 eV": 5.55, "100 eV": 6.12, "200 eV": 5.78, "500 eV": 3.9, "1000 eV": 2.5}, "its_peak": {"eV": 122, "Å²": 6.2}, "BEB_rate_coefficient_for_Maxwellian_electrons_m³_per_s": {"kT = 2 eV": {"value": 1.6e-17, "with_the_methods'_highest_and_lowest_ionisation_energies": [1.5e-17, 1.9e-17]}, "kT = 3 eV": {"value": 2.2e-16, "with_the_methods'_highest_and_lowest_ionisation_energies": [2.1e-16, 2.5e-16]}, "kT = 5 eV": {"value": 2.5e-15, "with_the_methods'_highest_and_lowest_ionisation_energies": [2.4e-15, 2.6e-15]}, "kT = 10 eV": {"value": 2.2e-14, "with_the_methods'_highest_and_lowest_ionisation_energies": [2.1e-14, 2.2e-14]}}, "on_G₀W₀'s_levels": {"G₀W₀_levels_[binding_eV,kinetic_eV,electrons,make-up]": [[12.8, 70.7, 2, "57% F 2p, 20% S 3p"], [15.3, 94.3, 4, "100% F 2p"], [15.9, 87.1, 4, "96% F 2p"], [17.5, 85.6, 4, "97% F 2p"], [17.8, 84.6, 2, "94% F 2p"], [18.7, 78.6, 2, "98% F 2p"], [20.3, 60.8, 2, "67% F 2p, 24% S 3p"], [20.7, 71.2, 2, "73% F 2p"], [21.3, 74.6, 2, "75% F 2p"], [25.7, 64.6, 2, "41% F 2p, 32% S 3s"], [37.7, 103.6, 4, "88% F 2s"], [39.8, 103.4, 2, "86% F 2s"], [40.5, 81.1, 2, "69% F 2s", "DFT's"], [675.2, 1012.8, 8, "100% F 1s", "DFT's"]], "BEB_cross_section_Å²": {"15 eV": 0.0964, "20 eV": 0.895, "30 eV": 3.1, "50 eV": 5.66, "70 eV": 6.8, "100 eV": 7.35, "200 eV": 6.8, "500 eV": 4.52, "1000 eV": 2.88}, "its_peak": {"eV": 114, "Å²": 7.39}, "BEB_rate_coefficient_for_Maxwellian_electrons_m³_per_s": {"kT = 2 eV": 2.1e-17, "kT = 3 eV": 3.2e-16, "kT = 5 eV": 3.6e-15, "kT = 10 eV": 2.9e-14}, "agreement": "Its first level, at 12.83 eV, is 1% above ωB97M-V's vertical ionisation energy. Its peak is 19% above that on Hartree–Fock's levels, and its rate at kT = 3 eV is 48% above theirs."}, "in_ωB97M-V": {"dipole_moment_D": 0.69, "mean_polarisability_Å³": 4.27}, "atoms_in_ωB97X-D3(BJ)_Å": "S 0.000 0.000 0.000; F -0.099 -1.546 -0.150; F -1.477 0.427 -0.239; F -0.387 -0.199 1.593; F 0.215 0.077 -1.635", "run_times": ["ωB97X-D3(BJ) relaxations of a neutral species, with its vibrations, and its single points in four functionals and with spin–orbit coupling, and its ions at that structure, its Hartree–Fock orbitals and its dipole in small fields, in PySCF (5 atoms): 161 s on 4 vCPUs (AMD EPYC).", "ωB97X-D3(BJ) single points of a neutral and its cation, with the neutral's Hartree–Fock orbitals and G0W0 levels, in PySCF (5 atoms): 37 s on 4 vCPUs (AMD EPYC)."]}